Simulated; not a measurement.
{"formula": "CuPdTe3", "space_group": "P2_1/m", "property": "Bader charges", "method": {"name": "r²SCAN+rVV10, with Bader's analysis of the density", "program": "our DFT code", "known_error": "In our tests on over 100 crystals, our DFT code's and VASP's mean charges of an element differed by 0.01 e in the median, and by about 0.3 e at most, in perchlorates, where our DFT code's match a calculation with all the electrons."}, "notes": ["Sites are numbered by element in the order of the structure's list, and are given only where an element's atoms differ by 0.05 e or more.", "A Bader charge is not an oxidation state: in a salt it's usually smaller, and in an alloy it also counts how the atoms share the space.", "Our own script averages the atoms' charges, and gives any maximum of the density on a bond between two like atoms of a non-metal or metalloid to those atoms.", "Electrons between the atoms, as in an electride, count as an atom's unless the density has a maximum there.", "The values leave out spin–orbit coupling."], "values": {"mean_charges_e": {"Cu": 0.21, "Pd": -0.15, "Te": -0.02}, "charges_of_unlike_sites_e": {"Te1": -0.18, "Te2": 0.02, "Te3": 0.1}, "mean_basin_volumes_Å3": {"Cu": 17.6, "Pd": 18.6, "Te": 29.9}}, "structure": {"cell": {"a": 5.299, "b": 4.082, "c": 11.903, "beta": 101.81}, "sites": [["Cu", "2e", 0.1538, 0.25, 0.4139], ["Pd", "2e", 0.4466, 0.25, 0.8471], ["Te", "2e", 0.1469, 0.25, 0.6261], ["Te", "2e", 0.312, 0.25, 0.2293], ["Te", "2e", 0.7843, 0.25, 0.0633]], "relaxed_in": "r²SCAN+rVV10", "starting_structure": "a calculated one from the Alexandria database"}, "ground_state": {"method": "r²SCAN+rVV10", "program": "our DFT code", "energy_above_hull_meV_per_atom": 94, "magnetic_order": "none"}, "run_times": {"this_property": ["Our DFT code, r²SCAN+rVV10 single point with Bader charges (10 atoms, 360 k-points): 18 s on 16 vCPUs (AMD EPYC)."]}}